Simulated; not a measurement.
{"material": "amorphous Ge₈S₅₆Se₃₆", "nominal_atomic_percent": {"Ge": 8.0, "S": 56.0, "Se": 36.0}, "how_its_cells_were_made": "A learned potential (a NEP) cooled 6 melts of about 100 atoms (starting temperature 1200 K) at 0.7 K/ps, under 0.3 GPa, and another, PET-MAD, annealed them. VASP, in r²SCAN+rVV10 without spin, then relaxed each glass's atoms and volume at 0 K. The melts were cooled under a load, which was chosen to bring six trial glasses near their measured densities. So fast a quench leaves more disorder than a real glass has, and the composition may really crystallise or unmix.", "cells": 6, "density": {"method": "The volume that VASP's r²SCAN+rVV10 gave after the learned potential's quench.", "known_error": "It was about 4% under the measured density in 32 chalcogenide glasses and films.", "g_per_cm3": 2.99}, "thermal_conductivity": {"method": "Calculated by the harmonic theory of Allen and Feldman, in r²SCAN+rVV10 without spin, by our plane-wave PAW DFT code. That relaxed each cell's atoms again at its volume, to 0.003 eV/Å, and found its force constants by perturbation theory, at 300 eV and Γ. They were interpolated to 4×4×4 wavevectors, with the long-ranged forces of the Born charges. A mode's diffusivity sums its couplings to the others by the heat flux, and we gave that sum's delta function a Gaussian's standard deviation of 0.5 to 0.52 meV, which is four spacings of the lower half of the modes. The modes have Bose–Einstein statistics, and the structure is frozen at every temperature. Anharmonicity, the long free paths of sound waves, any electrons' heat and a film's interfaces are left out.", "known_error": "It usually reads low, and it failed its check on changes. For about 35 chalcogenide glasses and films at room temperature, it gave a median of about 0.75 of the measured value, and 0.6 to 1.15 for eight in ten. Most bulk selenides read about 0.7, as did Ge₂Sb₂Te₅, the best-measured film, while one laboratory's films and two Te-rich glasses mostly read high. It followed the changes among bulk Ge–Ga–Se glasses, but among like tellurides it did worse than assuming none. Other temperatures are unchecked, and many such glasses soften or crystallise below 600 K.", "numerical_tests": "In tests on about ten chalcogenide cells, another k-point moved the value at 300 K by up to 4%, and the recommended 500 eV by about 1% at most. Leaving out the Born charges' forces lowered it by 2 to 6%. VASP's force constants, with our own sum, gave 7% more in one cell. Twice the atoms moved GeSe₂'s by −1 ± 3%.", "cautions": ["Some of these results are doubtful; see the notes after them."], "at_300_k_w_per_m_k": 0.128, "its_standard_error_over_the_cells": 0.004, "by_cell_at_300_k_w_per_m_k": {"1": 0.118, "2": 0.136, "3": 0.128, "4": 0.137, "5": 0.131, "6": 0.116}, "thermal_diffusivity_at_300_k_mm2_per_s": 0.0989, "by_temperature_w_per_m_k": {"100 K": 0.116, "150 K": 0.123, "200 K": 0.125, "250 K": 0.127, "300 K": 0.128, "400 K": 0.129, "500 K": 0.129, "600 K": 0.129}, "notes_on_the_results": {"cautions": ["In cell 5, some interpolated modes away from Γ are imaginary, and are left out."]}}, "minimum_thermal_conductivity": {"method": "Cahill and Pohl's formula, for comparison, with the speeds of sound from Voigt's averages of VASP's r²SCAN+rVV10 elastic constants. For those a learned potential proposed how the ions follow a strain.", "known_error": "It reads high. For about 35 chalcogenides, the value at 300 K was a median 1.3 times the measured one, and 1.1 to 2.1 for eight in ten. Such cells' Young's moduli average about 14% under the measured ones, so the speeds are probably a little low.", "longitudinal_and_transverse_speeds_km_per_s": [2.17, 1.15], "at_300_k_w_per_m_k": 0.26, "at_high_temperature_w_per_m_k": 0.26}, "thermodynamics": {"method": "Our harmonic sums over the same r²SCAN+rVV10 modes of our DFT code, at constant volume.", "known_error": "They weren't checked against measurements. They leave out anharmonicity, expansion, the glass transition and the configurational entropy.", "heat_capacity_j_per_g_k": {"100 K": 0.28, "150 K": 0.348, "200 K": 0.39, "250 K": 0.416, "300 K": 0.432, "400 K": 0.451, "500 K": 0.46, "600 K": 0.465}, "vibrational_entropy_at_300_k_j_per_k_and_mole_of_atoms": 36.6, "zero_point_energy_mev_per_atom": 36.1}, "vibrations": {"method": "Our sums over the same harmonic r²SCAN+rVV10 modes and Allen–Feldman diffusivities of our DFT code, with the cells pooled. A participation ratio is 1 where all atoms share a mode's energy equally.", "known_error": "They weren't checked against measurements. In four cells of various glasses, VASP's wavenumbers agreed within about 5 cm⁻¹ (root mean square). So small a cell describes the lowest band poorly, and overstates a localised mode's participation ratio.", "columns": ["per cent of the modes", "their mean diffusivity in mm²/s", "per cent of the conductivity at 300 K", "their mean participation ratio at Γ", "per cent of the infrared intensity at Γ, by the Born charges of every cell"], "by_wavenumber_per_cm": {"0 to 50": [16.0, 0.286, 51.1, 0.4, 0.6], "50 to 100": [18.8, 0.145, 30.3, 0.39, 2.3], "100 to 150": [13.9, 0.079, 11.9, 0.3, 4.5], "150 to 200": [10.7, 0.03, 3.4, 0.16, 6.5], "200 to 250": [7.1, 0.009, 0.7, 0.07, 5.1], "250 to 300": [5.1, 0.006, 0.3, 0.05, 9.2], "300 to 350": [7.9, 0.011, 0.8, 0.06, 16.7], "350 to 400": [11.3, 0.014, 1.3, 0.07, 40.4], "400 to 450": [4.3, 0.004, 0.1, 0.04, 9.2], "450 to 500": [3.9, 0.002, 0.1, 0.03, 4.0], "500 to 550": [0.7, 0.0, 0.0, 0.02, 0.7], "550 to 600": [0.2, 0.0, 0.0, 0.02, 0.3], "650 to 700": [0.1, 0.001, 0.0, 0.02, 0.5]}}, "dielectric_response": {"method": "Perturbation theory in r²SCAN+rVV10 by our DFT code, on one shifted k-point, with the ions' part from the harmonic modes at Γ. One soft mode can dominate that part in a cell, so these are medians over every cell.", "known_error": "These weren't checked against measurements, and defect levels in a quenched cell's gap can inflate them. In 99 chalcogenide cells the electronic constant was a median 6% above that of a method in VASP, and the static one 9%.", "electronic_dielectric_constant": 5.23, "static_dielectric_constant": 6.04, "mean_born_charges_e": {"Ge": 2.39, "S": -0.36, "Se": 0.01}}, "run_times": ["r²SCAN+rVV10 relaxation, perturbation theory with a field and Allen–Feldman sums in our DFT code, 6 runs (100 atoms): 681 to 980 s each on 16 vCPUs (AMD EPYC)."]}